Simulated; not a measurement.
{"material": "amorphous SiO₂/largely crystalline HfO₂ with an oxide layer of Li, at 3.6×10¹⁴ cations/cm²", "family": "thinner and thicker dipole layers between amorphous silica and largely crystalline hafnia", "design": {"dopant": "Li", "codopant": null, "share": 50, "cations": 4}, "added_cations_1e14_per_cm2": {"Li": 3.63}, "method": "Learned potentials made this structure. NEP89 quenched the two films, and PET-MAD relaxed them, and then, with every mass set to 25 u, melted the middle of the stack at 5000 K, held it at 3200 K for 4.5 ps, cooled it to 1400 K in 9 ps and then to 100 K, and relaxed it. r²SCAN at 500 eV (PAW, Γ point, dipole correction) then relaxed it for up to 12 steps, towards 0.12 eV/Å. Atoms tagged 0 stayed where the potentials put them, and those tagged 2 moved as one body. The undoped stacks' and crystalline oxides' values were calculated beforehand in the DFT code, with the same PAW files. A threshold shift is the vacuum step of a blank, which is the same stack with a layer of HfO₂, less this stack's. The blank's layer has as many cations as this one. What HSE06 adds to the blank is taken from a blank with eight. No cell was tested for whether bonds still join the silica to the hafnia.", "check_against_measurements": "At this dose the method failed its check. With La, Al and Y, mean shifts from the blank were 0.165 V off, where predicting no shift gives 0.166, though the three came out in the measured order. From the stack with no layer, which wasn't the check's zero, they were 0.05 V off. The measured values were interpolated or scaled from other doses, and the other elements and quantities are unchecked at this one. No measured shift was compared for Li.", "limits": "There is no silicon channel, gate metal or fixed charge, and the layer was put at the interface by hand. The potentials have no explicit long-range electrostatics. PET-MAD's energies favour large dipoles more than r²SCAN's do, so it probably exaggerates differences between layers. The slab's free faces can set its gap. The melt's height is fixed by an assumed volume for each oxide, which the added thickness mostly repeats.", "note": "This is one small glass. Its step scatters from glass to glass by 0.6 to 1.2 V, depending on the layer, so only the mean of many is a prediction. A state's shares are as the DFT code divides it among the atoms, and another division would give other shares.", "zero_of_the_shifts": "The blank only adds HfO₂ to HfO₂, which should shift nothing, yet its vacuum step lies 0.21 ± 0.05 V from that of the stack with no layer, for an unknown cause. So the zero of these shifts is unsure by about that much, and those from the blank were mostly more negative than the measured ones.", "threshold_shift_of_all_cells_V": {"mean": -0.721, "standard_error": 0.085, "cells": 127, "mean_from_the_stack_with_no_layer": -0.509}, "r2SCAN": {"vacuum_step_hafnia_less_silica_eV": -1.411, "slab_gap_eV": 3.618, "highest_filled_state_shares": {"O": 0.94, "Si": 0.04, "Hf": 0.0, "Li": 0.02}, "lowest_empty_state_shares": {"O": 0.39, "Si": 0.0, "Hf": 0.61, "Li": 0.0}, "threshold_shift_V": -0.454, "largest_force_left_eV_per_angstrom": 0.098, "dopants": {"Li": {"effective_coordination_number": 3.52, "oxygen_bond_angstrom": 2.07, "share_of_its_oxygens_on_Si": 0.4, "share_of_its_oxygens_on_Hf": 0.87}}, "Si_O_Si_bridges": 44, "oxygens_on_one_Si": 8, "O_O_bonds": 0}, "structure_from_the_learned_potentials": {"cell_angstrom": [10.5, 10.5, 27.0], "elements": "O Si O O Si Si O O O O O Si O Si O Si O O Si O O O O Si Si O Si O Si O Si O O O Si Si O O Si O O O Si O Si O Si Si Si O O O Si Si O O O Si O O O O O O O Si O O O O O O O O O Hf Hf O O O O O O O O Hf O O O O O O O Hf O O O O O O Hf Hf O O O O Hf O Hf Hf O O O Hf Hf O O O O Hf O O O Hf O Hf O O O Hf Hf Hf O Hf O Hf O Hf Hf Hf Hf O O Hf O Li Li Li O Li", "tags": "100000110010011000101101101111001010101110010001001100001110001000001010212211122222122112221212211112211111122111121221112122222222221111221111111111", "positions_angstrom": [[8.438, 9.196, 9.582], [5.124, 1.172, 6.187], [5.323, 3.706, 8.525], [8.865, 1.651, 5.89], [7.66, 2.62, 6.409], [10.136, 1.412, 6.86], [8.976, 0.75, 12.679], [3.944, 0.294, 10.307], [8.237, 4.099, 6.156], [4.528, 6.225, 8.531], [0.414, 8.684, 12.757], [8.641, 9.618, 8.017], [7.549, 8.554, 5.165], [4.668, 1.441, 11.207], [3.586, 2.603, 11.471], [0.167, 6.698, 8.551], [8.772, 8.165, 7.315], [3.753, 8.69, 8.992], [2.873, 9.974, 9.396], [9.89, 0.076, 7.738], [9.584, 4.363, 10.027], [7.82, 7.696, 14.4], [0.75, 8.021, 7.755], [9.437, 5.798, 10.82], [1.451, 9.616, 12.044], [2.434, 0.303, 8.051], [7.546, 8.168, 10.488], [8.034, 6.624, 10.731], [2.501, 3.611, 10.85], [3.33, 4.612, 9.939], [5.025, 7.752, 8.575], [9.002, 6.321, 5.346], [5.959, 1.895, 10.29], [10.246, 2.674, 7.888], [10.134, 1.49, 11.895], [6.013, 2.256, 8.722], [2.967, 9.524, 12.75], [3.163, 4.462, 7.127], [10.318, 2.995, 9.491], [1.749, 4.416, 12.01], [7.309, 8.893, 11.918], [3.552, 1.296, 5.807], [1.809, 5.321, 6.825], [5.107, 0.752, 12.573], [9.44, 5.14, 6.375], [1.423, 5.681, 8.378], [2.34, 0.419, 6.441], [0.411, 4.378, 12.908], [8.935, 7.883, 5.706], [7.305, 10.165, 7.292], [1.708, 9.461, 10.388], [10.246, 2.885, 12.821], [4.047, 4.688, 8.519], [1.264, 8.144, 6.206], [5.156, 1.198, 7.825], [0.493, 4.634, 6.105], [6.084, 8.039, 9.779], [7.232, 8.93, 13.536], [9.674, 1.798, 10.369], [9.471, 5.82, 7.852], [0.996, 1.225, 6.035], [10.416, 8.448, 5.302], [9.84, 5.493, 12.352], [2.024, 6.709, 5.959], [6.22, 2.295, 5.697], [6.49, 9.203, 6.244], [7.465, 2.416, 8.013], [5.609, 8.139, 7.099], [10.424, 6.884, 10.11], [2.268, 9.375, 5.918], [1.392, 2.938, 9.884], [5.518, 10.246, 5.509], [4.365, 5.063, 21.785], [2.799, 1.4, 14.682], [6.85, 10.312, 20.017], [8.324, 3.312, 21.404], [1.664, 8.482, 16.62], [8.423, 1.096, 16.809], [0.329, 7.153, 15.897], [1.6, 3.309, 20.018], [4.367, 8.561, 21.782], [6.847, 3.313, 20.022], [9.572, 3.321, 19.817], [4.368, 1.562, 21.782], [3.271, 9.492, 15.845], [5.735, 5.063, 20.312], [4.325, 10.314, 19.825], [5.458, 1.614, 18.206], [7.372, 2.392, 14.615], [1.6, 6.809, 20.021], [1.925, 1.557, 21.832], [9.62, 1.564, 21.77], [10.286, 2.59, 15.758], [0.486, 5.059, 20.304], [5.626, 8.666, 18.102], [7.179, 8.563, 21.833], [1.924, 5.057, 21.834], [0.187, 1.557, 18.196], [5.64, 8.977, 13.964], [5.08, 3.3, 16.133], [6.553, 2.006, 16.399], [0.489, 8.558, 20.301], [4.321, 6.814, 19.826], [5.003, 5.043, 18.177], [1.04, 0.734, 12.07], [2.256, 3.633, 16.785], [4.248, 10.232, 17.671], [3.061, 8.58, 18.123], [6.759, 8.625, 16.085], [0.49, 1.558, 20.301], [7.18, 1.561, 21.832], [7.839, 10.085, 14.575], [8.349, 8.736, 17.234], [9.631, 10.204, 17.701], [1.172, 5.337, 16.202], [1.925, 8.56, 21.832], [0.796, 4.788, 14.384], [6.849, 6.812, 20.022], [1.602, 10.31, 20.015], [8.914, 1.327, 14.57], [5.824, 6.875, 16.302], [2.964, 1.322, 17.645], [9.618, 5.064, 21.778], [9.458, 3.14, 17.61], [9.62, 8.56, 21.773], [8.326, 6.81, 21.405], [4.32, 3.317, 19.827], [9.572, 6.813, 19.816], [7.178, 5.062, 21.835], [3.07, 3.308, 21.411], [8.326, 10.31, 21.402], [5.737, 1.561, 20.31], [9.576, 10.313, 19.816], [3.072, 10.308, 21.408], [0.373, 8.624, 18.203], [4.002, 3.22, 17.744], [0.551, 10.302, 16.175], [4.4, 6.948, 17.702], [3.072, 6.808, 21.411], [5.738, 8.562, 20.31], [1.604, 1.663, 16.179], [2.75, 6.534, 16.59], [10.458, 4.908, 17.789], [4.052, 10.411, 14.157], [7.614, 3.603, 17.217], [6.26, 4.945, 16.571], [9.937, 7.678, 13.998], [4.745, 9.32, 11.676], [5.623, 0.057, 16.113], [9.532, 7.178, 17.817]]}, "structure_after_r2SCAN": {"cell_angstrom": [10.5, 10.5, 27.0], "elements": "O Si O O Si Si O O O O O Si O Si O Si O O Si O O O O Si Si O Si O Si O Si O O O Si Si O O Si O O O Si O Si O Si Si Si O O O Si Si O O O Si O O O O O O O Si O O O O O O O O O Hf Hf O O O O O O O O Hf O O O O O O O Hf O O O O O O Hf Hf O O O O Hf O Hf Hf O O O Hf Hf O O O O Hf O O O Hf O Hf O O O Hf Hf Hf O Hf O Hf O Hf Hf Hf Hf O O Hf O Li Li Li O Li", "tags": "100000110010011000101101101111001010101110010001001100001110001000001010212211122222122112221212211112211111122111121221112122222222221111221111111111", "positions_angstrom": [[8.43, 9.19, 9.583], [5.124, 1.172, 6.187], [5.323, 3.706, 8.525], [8.865, 1.651, 5.89], [7.66, 2.62, 6.409], [10.136, 1.412, 6.86], [8.797, 0.807, 12.648], [3.835, 0.274, 10.339], [8.237, 4.099, 6.156], [4.528, 6.225, 8.531], [0.232, 8.537, 12.627], [8.641, 9.618, 8.017], [7.549, 8.554, 5.165], [4.579, 1.419, 11.218], [3.515, 2.604, 11.475], [0.167, 6.698, 8.551], [8.772, 8.165, 7.315], [3.753, 8.69, 8.992], [2.822, 9.94, 9.386], [9.89, 0.076, 7.738], [9.534, 4.338, 10.006], [7.43, 7.506, 14.385], [0.75, 8.021, 7.755], [9.391, 5.78, 10.776], [1.272, 9.498, 11.952], [2.434, 0.303, 8.051], [7.526, 8.154, 10.464], [7.996, 6.6, 10.659], [2.456, 3.626, 10.842], [3.302, 4.592, 9.914], [5.025, 7.752, 8.575], [9.002, 6.321, 5.346], [5.88, 1.858, 10.291], [10.246, 2.674, 7.888], [10.005, 1.455, 11.846], [6.013, 2.256, 8.722], [2.764, 9.432, 12.692], [3.163, 4.462, 7.127], [10.268, 2.961, 9.493], [1.721, 4.515, 11.962], [7.273, 8.815, 11.916], [3.552, 1.296, 5.807], [1.809, 5.321, 6.825], [4.908, 0.733, 12.622], [9.44, 5.14, 6.375], [1.423, 5.681, 8.378], [2.34, 0.419, 6.441], [0.357, 4.366, 12.811], [8.935, 7.883, 5.706], [7.305, 10.165, 7.292], [1.622, 9.382, 10.31], [10.246, 2.892, 12.609], [4.047, 4.688, 8.519], [1.264, 8.144, 6.206], [5.156, 1.198, 7.825], [0.493, 4.634, 6.105], [6.073, 8.044, 9.764], [6.95, 8.759, 13.491], [9.577, 1.742, 10.3], [9.471, 5.82, 7.852], [0.996, 1.225, 6.035], [10.416, 8.448, 5.302], [9.766, 5.499, 12.325], [2.024, 6.709, 5.959], [6.22, 2.295, 5.697], [6.49, 9.203, 6.244], [7.465, 2.416, 8.013], [5.609, 8.139, 7.099], [10.407, 6.86, 10.106], [2.268, 9.375, 5.918], [1.33, 2.917, 9.926], [5.518, 10.246, 5.509], [3.831, 4.932, 21.688], [2.422, 1.29, 14.639], [6.315, 10.18, 19.92], [7.79, 3.181, 21.307], [1.199, 8.372, 16.507], [7.946, 1.004, 16.791], [-0.112, 7.027, 15.766], [1.065, 3.177, 19.922], [3.833, 8.429, 21.685], [6.312, 3.182, 19.925], [9.038, 3.189, 19.72], [3.833, 1.43, 21.685], [2.853, 9.346, 15.733], [5.2, 4.932, 20.215], [3.79, 10.183, 19.728], [4.974, 1.473, 18.098], [6.941, 2.206, 14.533], [1.065, 6.677, 19.924], [1.391, 1.425, 21.735], [9.085, 1.433, 21.674], [9.826, 2.498, 15.664], [-0.048, 4.928, 20.207], [5.138, 8.547, 17.997], [6.645, 8.432, 21.736], [1.39, 4.925, 21.737], [-0.293, 1.43, 18.105], [5.337, 8.854, 13.8], [4.598, 3.163, 16.025], [6.1, 1.914, 16.306], [-0.045, 8.427, 20.204], [3.787, 6.683, 19.729], [4.52, 4.916, 18.078], [0.847, 0.599, 12.009], [1.782, 3.501, 16.748], [3.772, 10.106, 17.563], [2.568, 8.483, 18.026], [6.298, 8.469, 15.99], [-0.045, 1.427, 20.204], [6.646, 1.43, 21.735], [7.539, 9.919, 14.518], [7.858, 8.622, 17.165], [9.161, 10.077, 17.61], [0.723, 5.22, 16.159], [1.391, 8.429, 21.735], [0.662, 4.652, 14.33], [6.314, 6.68, 19.925], [1.068, 10.178, 19.918], [8.512, 1.178, 14.538], [5.331, 6.745, 16.205], [2.485, 1.183, 17.55], [9.084, 4.933, 21.681], [8.969, 3.019, 17.532], [9.085, 8.429, 21.676], [7.791, 6.679, 21.308], [3.785, 3.186, 19.73], [9.038, 6.682, 19.719], [6.643, 4.93, 21.738], [2.536, 3.176, 21.314], [7.791, 10.179, 21.305], [5.202, 1.43, 20.213], [9.041, 10.181, 19.719], [2.538, 10.177, 21.311], [-0.113, 8.491, 18.088], [3.537, 3.086, 17.649], [0.082, 10.204, 16.069], [3.92, 6.826, 17.614], [2.537, 6.677, 21.314], [5.203, 8.431, 20.213], [1.158, 1.561, 16.08], [2.264, 6.406, 16.561], [9.973, 4.778, 17.72], [3.752, 10.366, 14.127], [7.134, 3.509, 17.114], [5.764, 4.826, 16.422], [9.713, 7.463, 13.815], [4.492, 9.205, 11.737], [5.177, -0.066, 15.97], [9.032, 7.061, 17.708]]}, "run_times": ["melt and quench of 2 cells with the learned potential PET-MAD, 64 runs (150 atoms): 2,123 to 4,184 s each on 4 vCPUs (AMD EPYC, Intel Xeon).", "r²SCAN relaxation, 127 runs (150 atoms): 63 to 584 s each on 16 vCPUs (AMD EPYC, Intel Xeon).", "HSE06 single point, 4 runs (150 atoms): 293 to 664 s each on 16 vCPUs (AMD EPYC)."]}